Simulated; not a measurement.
{"formula": "Cu3Cr8SnS16", "space_group": "R3m", "property": "surface energy and work function", "of": {"face": "(0 0 0 1)", "terminations": ["Cr, with Cu at 0.57 Å beneath it as cut", "Sn, with 3 S at 0.83 Å beneath it as cut"]}, "method": {"name": "r²SCAN on a slab", "program": "dft", "known_error": "In our r²SCAN tests on four faces of Fe and Ni, work functions were 0.25 to 1.0 eV too low, and Fe's mean surface energy matched measurement; other magnets' are untested."}, "notes": ["The slab was started in the crystal's magnetic order, and no other was tried at the face.", "The surface stress is rough: in our test on one face of a metal, it went from 0.8 to 1.9 N/m with the mesh and the thickness.", "The moments are sizes, for each element's outermost atoms, however deep those lie. Each is within a sphere whose radius is about 0.4 of its atom's shortest bond, so a change in that bond at the face changes the value by that alone.", "The cut breaks 6.9 Cr–S (2.47 Å), 2.3 Cu–S (2.33 Å) and 2.3 Sn–S (2.41 Å) bonds per nm², for the two new faces together.", "The slab's two sides differ, so its energy and stress are their means, and any pair of numbers is in the order of the terminations.", "The slab is bare and stoichiometric. A learned potential (PET-OMat) chose its cut and starting positions, from which r²SCAN relaxed it, with its middle held. A reconstruction may have been missed, and no other thickness was tried.", "The values leave out spin–orbit coupling.", "The remaining notes are on the crystal's structure and ground state.", "Without a U, r²SCAN can turn an insulating sulfide or selenide with moments into a metal, as r²SCAN did GaV₄S₈ in our tests, though most such metals had no gap in HSE06 either.", "r²SCAN can give a metal moments that are too large, or that the real one lacks, and can choose the wrong order."], "caution": "The crystal's structure or ground state is in some doubt; see the notes after the results.", "values": {"mean_surface_energy_J_per_m2": 0.92, "work_function_eV": [3.96, 5.36], "mean_tensile_surface_stress_averaged_over_directions_N_per_m": 0.6, "outer_atoms_move_out_from_slab_middle_A": [{"Cr": -0.27}, {"Sn": 0.29}], "moment_within_spheres_of_topmost_atoms_μB": [{"Cr": 2.95}, {"Cr": 2.6}], "their_moment_within_spheres_in_the_crystal_μB": [{"Cr": 2.71}, {"Cr": 2.72}]}, "structure": {"cell": {"a": 7.069, "c": 34.46}, "sites": [["Cu", "3a", 0, 0, 0], ["Cu", "3a", 0, 0, 0.1247], ["Cu", "3a", 0, 0, 0.5008], ["Cr", "3a", 0, 0, 0.3168], ["Cr", "3a", 0, 0, 0.8108], ["Cr", "9b", 0.1618, 0.8382, 0.8926], ["Cr", "9b", 0.1627, 0.8373, 0.3982], ["Sn", "3a", 0, 0, 0.6256], ["S", "3a", 0, 0, 0.1909], ["S", "3a", 0, 0, 0.4349], ["S", "3a", 0, 0, 0.6955], ["S", "3a", 0, 0, 0.9323], ["S", "9b", 0.1481, 0.8519, 0.2682], ["S", "9b", 0.1572, 0.8428, 0.7697], ["S", "9b", 0.1772, 0.8228, 0.0233], ["S", "9b", 0.1774, 0.8226, 0.5208]], "relaxed_in": "r²SCAN", "starting_structure": "a guess, made by putting other elements into another crystal's structure, and relaxing or resizing it with learned potentials", "slab": {"atoms": 28, "thickness_A": 11.5, "surface_cell": {"a": 7.07, "b": 7.07, "gamma": 120.0}}}, "ground_state": {"method": "r²SCAN", "program": "dft", "energy_above_hull_meV_per_atom": 0, "magnetic_order": "ferromagnetic", "kind_of_order_is_decided_in_this_method": false}, "notes_on_the_results": {"notes": ["Another cut of this face gives 0.91 J/m², as the mean of its two sides.", "The remaining notes are on the crystal's structure and ground state.", "The magnetic order is undecided, since the lowest states are too close to rank with confidence."]}, "run_times": {"this_property": ["The learned potential PET-OMat, first guess at the structure, which DFT may not use (28 atoms): 8 s on 4 vCPUs (Intel Xeon).", "The learned potential PET-OMat, screening and relaxations of candidate slabs, 4 runs: from 79 s (at most 96 atoms, 1 face) to 6.5 min (at most 140 atoms, 5 faces) on 16 vCPUs (AMD EPYC), summing to 15 min.", "r²SCAN relaxation in a fixed cell, 6 runs (spin-polarised, cell with vacuum): from 44 s (28 atoms, 36 k-points, 4 steps) to 7.0 min (56 atoms, 18 k-points, 6 steps) on 16 vCPUs, summing to 28 min.", "r²SCAN single point, 11 runs (spin-polarised): from 37 s (28 atoms, 64 k-points, cell with vacuum) to 9.6 min (56 atoms, 240 k-points) on 16 vCPUs, summing to 61 min.", "Together these used 28 vCPU-hours.", "These runs were for 6 cuts of its faces together."]}}